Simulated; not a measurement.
{"material": "amorphous Al₀.₇B₀.₃O₁.₅ on GaN", "family": "amorphous insulators on GaN and silicon carbide", "design": {"channel": "GaN", "host": "Al", "guest": "B", "share": 0.3, "nitrogen": 0}, "what": "one cell of amorphous Al₀.₇B₀.₃O₁.₅", "formula": "Al35B15O75", "method": "Quenched from the melt with the learned potential PET-MAD, which also gave the vibrations, and relaxed with its cell in r²SCAN (our DFT code). The gap with vibrations is from one snapshot, so its difference from the gap at rest is noisy. A gap is at Γ. It passes over one filled level for every 20 anions, and up to as many empty ones that are spread over fewer than ten atoms. The optical permittivity is from r²SCAN in VASP.", "check_against_measurements": {"summary": "Barriers for holes were compared with 18 photoemission values from three groups, mostly of simple oxides on GaN. A change of insulator within one group's values was 0.63 eV off, against 1.03 eV for predicting no change, but among the metal oxides alone it was hardly better than predicting no change. Barriers for electrons failed the same check (1.6 eV off, no better than no change), and oxynitrides, the interface's own dipole and the other properties are unchecked.", "properties": {"barrier for holes": {"bar": "missed, with an error in a change of 0.63 eV, where 0.5 was allowed and predicting no change gives 1.03", "least_change_taken_as_resolved": "0.65 eV"}}, "failed": {"barrier for electrons": "an error in a change of 1.63 eV, against a bar of 0.50 and 1.60 for predicting no change"}}, "known_limit": "Against 12 measured cases on GaN and SiC, ten of this method's conduction edges were within about 0.8 eV, as often high as low. MgO's was about 3 eV too low, and that of an oxide of Al and Ti 1.5 eV too high. So a change in the barrier for electrons between insulators was no better than predicting none.", "caveats": ["By our own rule, a cell is partly crystallised if its cations' strongest Bragg peak is over half a perfect crystal's. Glassy ones have 0.15 to 0.4 of it, and some lie between.", "The hybrid's gaps of these glasses can miss those of real films by about 2 eV either way. Silica's is 9.9 eV against a measured 8.9 (Afanas'ev and Stesmans, 2000), and MgO's barriers on GaN are 2.3 eV for holes and 0.1 for electrons, against a measured 1.2 and 2.8 (Supardan and colleagues, 2019)."], "quench_ps": 13.8, "partly_crystallised": false, "density_g_cm3": 2.428, "optical_permittivity_zz": 2.333, "gap_ev": {"r2scan": 4.827, "hse06": 5.932, "dielectric_dependent_pbe0": 8.473, "dielectric_dependent_pbe0_with_vibrations": 8.24}, "cations": {"Al": {"anions_around": 4.314, "median_bond_angstrom": 1.796}, "B": {"anions_around": 3.0, "median_bond_angstrom": 1.372}}, "largest_force_left_ev_angstrom": 0.037, "structure_from_learned_potential": {"lattice_angstrom": [[11.628, 0.0, 0.0], [0.0, 11.628, 0.0], [0.0, 0.0, 11.628]], "sites_fractional": [["B", 0.9963, 0.5139, 0.9921], ["O", 0.2143, 0.0162, 0.4475], ["O", 0.1141, 0.3796, 0.6125], ["O", 0.8291, 0.7958, 0.3491], ["O", 0.2205, 0.1859, 0.2487], ["O", 0.9888, 0.0283, 0.9599], ["O", 0.4586, 0.2295, 0.5663], ["B", 0.8026, 0.4321, 0.3643], ["O", 0.4054, 0.7562, 0.305], ["O", 0.1759, 0.713, 0.1724], ["O", 0.2964, 0.3895, 0.8742], ["O", 0.777, 0.4382, 0.855], ["O", 0.5059, 0.3851, 0.3928], ["O", 0.5991, 0.0776, 0.83], ["Al", 0.5422, 0.3235, 0.6655], ["O", 0.734, 0.8775, 0.9481], ["Al", 0.1008, 0.218, 0.153], ["Al", 0.0214, 0.1748, 0.9206], ["B", 0.1351, 0.8881, 0.7464], ["B", 0.6701, 0.6403, 0.1466], ["O", 0.1919, 0.9129, 0.8468], ["Al", 0.9882, 0.4638, 0.2091], ["B", 0.017, 0.597, 0.386], ["Al", 0.8096, 0.6588, 0.2813], ["Al", 0.3953, 0.3484, 0.4957], ["B", 0.474, 0.4051, 0.2784], ["Al", 0.8809, 0.0943, 0.0635], ["O", 0.9261, 0.9144, 0.5423], ["O", 0.5004, 0.5538, 0.8189], ["Al", 0.7751, 0.3057, 0.5832], ["Al", 0.6293, 0.4811, 0.4653], ["Al", 0.9612, 0.8138, 0.4304], ["O", 0.894, 0.347, 0.6717], ["O", 0.7554, 0.544, 0.375], ["B", 0.6875, 0.9494, 0.03], ["B", 0.1012, 0.696, 0.0847], ["Al", 0.899, 0.9017, 0.6861], ["O", 0.4223, 0.075, 0.3777], ["O", 0.2741, 0.5708, 0.526], ["O", 0.8823, 0.2193, 0.962], ["Al", 0.5614, 0.3077, 0.9643], ["O", 0.577, 0.0113, 0.5819], ["Al", 0.2824, 0.9413, 0.5689], ["O", 0.0785, 0.2544, 0.8086], ["B", 0.5074, 0.0947, 0.8992], ["O", 0.9286, 0.4367, 0.0589], ["Al", 0.2836, 0.0721, 0.3206], ["O", 0.4873, 0.1799, 0.9714], ["O", 0.6666, 0.223, 0.6528], ["O", 0.3539, 0.0022, 0.6862], ["Al", 0.707, 0.8857, 0.3857], ["Al", 0.2203, 0.2668, 0.8754], ["O", 0.7422, 0.3698, 0.4466], ["Al", 0.6412, 0.4838, 0.7861], ["Al", 0.5217, 0.1172, 0.4835], ["O", 0.7817, 0.0146, 0.4048], ["O", 0.5563, 0.4581, 0.2131], ["O", 0.0594, 0.5809, 0.0696], ["O", 0.9985, 0.5075, 0.8779], ["Al", 0.0604, 0.8983, 0.9275], ["O", 0.3304, 0.6129, 0.9799], ["O", 0.5705, 0.9465, 0.047], ["Al", 0.7105, 0.8821, 0.805], ["Al", 0.0325, 0.269, 0.6638], ["O", 0.9587, 0.6054, 0.2786], ["O", 0.1439, 0.2169, 0.0063], ["O", 0.2592, 0.3497, 0.4336], ["O", 0.6393, 0.1646, 0.4067], ["Al", 0.5288, 0.8522, 0.5918], ["Al", 0.3914, 0.4932, 0.9089], ["O", 0.8244, 0.1788, 0.4988], ["O", 0.784, 0.6331, 0.132], ["O", 0.5824, 0.8449, 0.7408], ["O", 0.1683, 0.8748, 0.6382], ["O", 0.4386, 0.4368, 0.6102], ["B", 0.3759, 0.7153, 0.9802], ["O", 0.086, 0.8736, 0.373], ["O", 0.4042, 0.8825, 0.4983], ["Al", 0.9358, 0.072, 0.5068], ["O", 0.061, 0.7817, 0.0163], ["Al", 0.2381, 0.3376, 0.2849], ["O", 0.7822, 0.995, 0.725], ["O", 0.0833, 0.5018, 0.3923], ["B", 0.1034, 0.9837, 0.4026], ["O", 0.8667, 0.5934, 0.6919], ["O", 0.6841, 0.3276, 0.0416], ["O", 0.7561, 0.0226, 0.0891], ["B", 0.7426, 0.1226, 0.4292], ["O", 0.4807, 0.4296, 0.0214], ["Al", 0.6581, 0.0795, 0.6928], ["O", 0.5766, 0.8938, 0.312], ["O", 0.3091, 0.9412, 0.2476], ["Al", 0.4137, 0.5865, 0.565], ["O", 0.6296, 0.7947, 0.4875], ["O", 0.3582, 0.8053, 0.0607], ["Al", 0.1732, 0.4642, 0.5093], ["O", 0.5265, 0.5952, 0.4543], ["O", 0.2861, 0.1498, 0.8113], ["O", 0.9973, 0.6745, 0.4684], ["O", 0.563, 0.3475, 0.8154], ["O", 0.8796, 0.3945, 0.2908], ["O", 0.3706, 0.38, 0.2351], ["O", 0.0034, 0.1272, 0.6277], ["O", 0.6548, 0.4367, 0.6258], ["Al", 0.9007, 0.4696, 0.7674], ["Al", 0.2962, 0.7927, 0.205], ["O", 0.9745, 0.1469, 0.1633], ["Al", 0.4329, 0.9142, 0.3454], ["Al", 0.8143, 0.3566, 0.9837], ["O", 0.028, 0.0694, 0.3911], ["Al", 0.5292, 0.6996, 0.7761], ["O", 0.6415, 0.6854, 0.2531], ["O", 0.8095, 0.7855, 0.7318], ["O", 0.5897, 0.5956, 0.0701], ["B", 0.7888, 0.6686, 0.7269], ["O", 0.6801, 0.6365, 0.7652], ["O", 0.4579, 0.7089, 0.6428], ["B", 0.5429, 0.4923, 0.1012], ["B", 0.3373, 0.0511, 0.7889], ["Al", 0.5445, 0.7221, 0.3641], ["O", 0.4529, 0.7615, 0.8993], ["O", 0.1096, 0.3652, 0.2055], ["Al", 0.4542, 0.8951, 0.9767], ["O", 0.4144, 0.0099, 0.8856], ["O", 0.0152, 0.8762, 0.7765]]}, "structure_after_r2scan": {"lattice_angstrom": [[11.797, -0.015, -0.28], [-0.015, 11.707, 0.074], [-0.28, 0.074, 11.428]], "sites_fractional": [["B", 0.9961, 0.513, 0.9986], ["O", 0.2119, 0.0152, 0.4418], ["O", 0.1034, 0.3746, 0.5891], ["O", 0.8215, 0.797, 0.3532], ["O", 0.2221, 0.1838, 0.2441], ["O", 0.9908, 0.0329, 0.9525], ["O", 0.4608, 0.2276, 0.5664], ["B", 0.8026, 0.4359, 0.3689], ["O", 0.4058, 0.7561, 0.3095], ["O", 0.1803, 0.7135, 0.1719], ["O", 0.2986, 0.3882, 0.8685], ["O", 0.7785, 0.4385, 0.8569], ["O", 0.5043, 0.3838, 0.3955], ["O", 0.5994, 0.0779, 0.8341], ["Al", 0.5475, 0.319, 0.6664], ["O", 0.7398, 0.8679, 0.9545], ["Al", 0.0979, 0.2189, 0.1518], ["Al", 0.0213, 0.1797, 0.9123], ["B", 0.1371, 0.8903, 0.7467], ["B", 0.6584, 0.646, 0.1462], ["O", 0.1933, 0.9155, 0.8511], ["Al", 0.9948, 0.4654, 0.2274], ["B", 0.0171, 0.6093, 0.3787], ["Al", 0.8029, 0.6626, 0.2808], ["Al", 0.3959, 0.3476, 0.4964], ["B", 0.4747, 0.4013, 0.2774], ["Al", 0.8857, 0.0948, 0.0565], ["O", 0.922, 0.9163, 0.5431], ["O", 0.5054, 0.551, 0.8197], ["Al", 0.7727, 0.3026, 0.5834], ["Al", 0.6288, 0.4795, 0.4648], ["Al", 0.957, 0.8191, 0.4304], ["O", 0.8925, 0.3482, 0.6713], ["O", 0.7553, 0.5464, 0.3762], ["B", 0.6945, 0.9448, 0.03], ["B", 0.1011, 0.6982, 0.0836], ["Al", 0.8957, 0.901, 0.6879], ["O", 0.4187, 0.0727, 0.377], ["O", 0.276, 0.5637, 0.523], ["O", 0.8867, 0.2239, 0.9574], ["Al", 0.5694, 0.3041, 0.9691], ["O", 0.5772, 0.0099, 0.5843], ["Al", 0.2822, 0.9434, 0.5697], ["O", 0.0812, 0.2606, 0.803], ["B", 0.5125, 0.093, 0.9047], ["O", 0.9294, 0.441, 0.0691], ["Al", 0.2817, 0.0667, 0.3152], ["O", 0.4972, 0.1769, 0.9785], ["O", 0.6697, 0.2194, 0.6554], ["O", 0.35, 0.0111, 0.6878], ["Al", 0.7021, 0.8866, 0.387], ["Al", 0.2205, 0.2681, 0.8766], ["O", 0.7385, 0.3711, 0.445], ["Al", 0.6426, 0.4821, 0.7871], ["Al", 0.52, 0.1161, 0.4837], ["O", 0.7756, 0.0163, 0.404], ["O", 0.5571, 0.4552, 0.2164], ["O", 0.0609, 0.5847, 0.0705], ["O", 0.9977, 0.4998, 0.8825], ["Al", 0.0629, 0.9032, 0.9267], ["O", 0.3371, 0.6083, 0.9741], ["O", 0.5801, 0.9381, 0.047], ["Al", 0.7158, 0.8723, 0.8087], ["Al", 0.0277, 0.2711, 0.6567], ["O", 0.9493, 0.6147, 0.2741], ["O", 0.1418, 0.221, 0.0058], ["O", 0.2615, 0.3507, 0.4282], ["O", 0.6322, 0.1632, 0.4049], ["Al", 0.529, 0.8512, 0.5928], ["Al", 0.3953, 0.4896, 0.904], ["O", 0.8188, 0.1805, 0.4965], ["O", 0.7693, 0.6429, 0.1289], ["O", 0.585, 0.8412, 0.7439], ["O", 0.1704, 0.8771, 0.6382], ["O", 0.4417, 0.4338, 0.6127], ["B", 0.3813, 0.7106, 0.9769], ["O", 0.0697, 0.8867, 0.3667], ["O", 0.4015, 0.8851, 0.502], ["Al", 0.9285, 0.0738, 0.5078], ["O", 0.0584, 0.7852, 0.0151], ["Al", 0.2439, 0.3328, 0.2773], ["O", 0.7808, 0.9893, 0.731], ["O", 0.0841, 0.5132, 0.3752], ["B", 0.0955, 0.9927, 0.4024], ["O", 0.8617, 0.5911, 0.6905], ["O", 0.6934, 0.3275, 0.0472], ["O", 0.7621, 0.0254, 0.0812], ["B", 0.7358, 0.1231, 0.4269], ["O", 0.4856, 0.4231, 0.0197], ["Al", 0.6592, 0.077, 0.6994], ["O", 0.5715, 0.899, 0.3122], ["O", 0.3082, 0.9382, 0.2426], ["Al", 0.4152, 0.5825, 0.5638], ["O", 0.6274, 0.7947, 0.4904], ["O", 0.3651, 0.7994, 0.0586], ["Al", 0.1735, 0.4615, 0.4973], ["O", 0.5272, 0.5922, 0.4555], ["O", 0.2845, 0.1494, 0.821], ["O", 0.0064, 0.6822, 0.4657], ["O", 0.5687, 0.3448, 0.8177], ["O", 0.8846, 0.3995, 0.3051], ["O", 0.3726, 0.3758, 0.2284], ["O", 0.992, 0.1281, 0.6354], ["O", 0.6554, 0.4328, 0.6263], ["Al", 0.8974, 0.4675, 0.7689], ["Al", 0.3004, 0.7912, 0.2006], ["O", 0.9782, 0.1424, 0.1636], ["Al", 0.4317, 0.9141, 0.3471], ["Al", 0.8191, 0.3575, 0.9888], ["O", 0.0257, 0.0817, 0.4012], ["Al", 0.532, 0.6965, 0.7777], ["O", 0.6344, 0.6883, 0.2548], ["O", 0.8114, 0.7818, 0.7333], ["O", 0.5768, 0.5968, 0.071], ["B", 0.7873, 0.6657, 0.7266], ["O", 0.6812, 0.6345, 0.7649], ["O", 0.4593, 0.7063, 0.6399], ["B", 0.5408, 0.4904, 0.1022], ["B", 0.3373, 0.0551, 0.7939], ["Al", 0.5438, 0.72, 0.3674], ["O", 0.4562, 0.7586, 0.8975], ["O", 0.1095, 0.3629, 0.2078], ["Al", 0.4602, 0.89, 0.977], ["O", 0.4186, 0.0099, 0.8899], ["O", 0.0185, 0.8772, 0.7734]]}, "run_times": ["r²SCAN and HSE06 on the channel's crystal in our DFT code (4 atoms): 11 s on 16 vCPUs (Intel Xeon).", "melt, quench and vibrations of the glass with PET-MAD, 6 runs (125 atoms): 1,975 to 2,068 s each on 4 vCPUs (AMD EPYC).", "r²SCAN relaxation of the glass in our DFT code, 6 runs (125 atoms): 173 to 475 s each on 16 vCPUs (AMD EPYC, Intel Xeon).", "levels of the glass in our DFT code, once with HSE06 and twice with dielectric-dependent PBE0, 6 runs (125 atoms): 209 to 806 s each on 16 vCPUs (AMD EPYC).", "melt and quench of the insulator on the channel with PET-MAD, 10 runs (312 atoms): 1,537 to 1,995 s each on 16 vCPUs (AMD EPYC).", "r²SCAN relaxation of the stack in our DFT code, 10 runs (402 atoms): 448 to 1,365 s each on 16 vCPUs (AMD EPYC, Intel Xeon)."]}